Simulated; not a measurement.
{"formula": "V2AuAl", "space_group": "I4/mmm", "property": "phonon-limited electrical resistivity", "method": {"name": "An attempt at harmonic phonons and their coupling to each spin's electrons by linear response in PBEsol, without spin–orbit coupling, and then at the Boltzmann equation with the spins held as they came out, whose result our own script scales to the converged plasma energies", "program": "dft"}, "notes": ["Magnons and disorder of the spins are left out. They add to the resistivity and mix the two spins' currents, the more so the nearer the ordering temperature is, which isn't calculated here. Spin–orbit coupling, which mixes the spins, is left out too, and may matter with Au.", "These numbers are for spins that are held in order, which can itself make directions differ. If the real crystal orders only below 300 K, or not at all, then at 300 K its current isn't polarised, and any disordered moments may scatter more than the phonons do.", "It's in PBEsol since we don't run r²SCAN's linear response on magnets.", "The remaining notes are on the crystal's structure and ground state.", "r²SCAN can give a metal moments that are too large, or that the real one lacks, and can choose the wrong order.", "r²SCAN's large moments on V made several metals' volumes over 5% too large in our tests."], "caution": "Some of these results are doubtful; see the notes after them.", "values": {"resistivity_300K_microohm_cm": null}, "structure": {"cell": {"a": 3.728, "c": 8.557}, "sites": [["V", "4d", 0, 0.5, 0.25], ["Au", "2a", 0, 0, 0], ["Al", "2b", 0, 0, 0.5]], "relaxed_in": "r²SCAN", "starting_structure": "a calculated one from the Alexandria database"}, "ground_state": {"method": "r²SCAN", "program": "dft", "energy_above_hull_meV_per_atom": 0, "magnetic_order": "antiferromagnetic"}, "notes_on_the_results": {"notes": ["No value is given. PBEsol loses or turns 84% of its moments, so the response would be of another state than the ground state's. Either state may be the real one.", "Its moments change by 100% with the smearing and k-points of the linear response, so they are too fragile for it. The run's numbers follow all the same. They may be far off.", "The DFT code relaxed the crystal again in PBEsol, starting from the ground state's magnetic order, where its volume is 4.9% smaller. The moments within its atoms' spheres are 84% below the ground state's. Linear response gave its harmonic phonons and their coupling to each spin's electrons, on a mesh that stands for a supercell 13 Å wide.", "With the spins held as they came out, the Boltzmann equation gives a perfect crystal 16.8 μΩ cm from phonons at 300 K, as the inverse of its mean conductivity. It is 15.4 in the plane of a and b, and 20.4 along c. The mean free path, weighted by the current, is 7.03 nm.", "Carriers, in PBEsol: those of each spin have a plasma energy of 3.24 eV and 0.31 states per eV per atom, with λ = 0.29 and λ_tr = 0.32. λ_tr counts each collision by how much it turns the current.", "The two spins conduct alike along every direction, so the current isn't polarised.", "By Drude's formula, the resistivity is scaled from the plasma energies on the Fermi surface's mesh to the converged ones. On half as many points along each axis of that mesh, it differs by up to 2%. For any spin that carries much of the current, the full mesh's density of states is within 3% of the converged one. The phonons' own mesh wasn't refined. At q = (0.5, 0, 0.5) in the reciprocal axes of the cell that is given, where a distortion would double the primitive cell, the phonons are merely interpolated, so an instability there could be missed.", "The remaining notes are on the crystal's structure and ground state.", "The crystal's relaxation began in space group Immm with 4 atoms in the primitive cell, and ended within 0.03 Å of the higher symmetry of space group I4/mmm."], "on_the_method": {"known_error": "It leaves out magnons and disorder of the spins, and in our tests it gave 0.24 to 0.79 times the measured resistivities of seven magnets that are ordered at 300 K, and Fe's current a polarisation of 21%, against 77% measured in a film (arXiv:2412.20531). Those runs had passed the checks that this one failed."}}, "run_times": {"this_property": ["PBEsol single point (4 atoms, 144 k-points, spin-polarised): 9 s on 4 vCPUs (Intel Xeon).", "PBEsol relaxation (4 atoms, 600 k-points, spin-polarised, 6 steps): 24 s on 4 vCPUs (Intel Xeon).", "PBEsol relaxation (4 atoms, 3,888 k-points, spin-polarised, 5 steps): 16 s on 16 vCPUs (AMD EPYC).", "PBEsol DFPT electron–phonon coupling with its ground state and Boltzmann resistivity (4 atoms, 256 k-points, 32-point q-mesh, 6,912-point fine k- and q-mesh, spin-polarised): 2.8 h on 16 vCPUs (Intel Xeon).", "Together these used 45 vCPU-hours."]}}